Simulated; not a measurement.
{"formula": "Cs2Co3S4", "space_group": "P6_3/mmc", "property": "orbital make-up of the electronic states", "method": {"name": "r²SCAN, with Löwdin's projections of the states", "program": "our DFT code", "known_error": "In our tests on 61 crystals, our DFT code and VASP agreed within 0.05 eV on a centre and 1 point on a share nine times in ten, but another choice of orbitals often changes a share by 10 to 60% of itself, and typically moves a centre by 0.1 eV, or by 0.3 for an early metal's d and 0.7 for a metal's p."}, "notes": ["Our DFT code projects the states on free atoms' orbitals, made orthogonal by Löwdin's method, and our own script averages over energy, so counts and shares are approximate.", "A shell's centre is the mean energy of the middle 80% of its filled states, over all its element's atoms, and its marks are the means around their 10% and 90% points. Its count includes its share of the bonds, so a formally empty shell has one too.", "Energies are from the valence-band top, and states are counted down to −12 eV, or −17 for Cs 5p and S 3p. A shell may have gaps between its marks, so its centre is a mean and needn't be a level. Weight in a distant band can pull a mark far out, and the centre too.", "The shares of the highest filled and the lowest empty state are means over any states that are degenerate with them. Those within 0.3 eV can differ, since a flatter band nearby can outweigh that state.", "The rest of the states lies in shells that aren't named, such as most elements' outer s, or in no orbital, as between the atoms. Most metals' empty p shells aren't projected on, so their neighbours' counts and shares take in part of that weight.", "The empty d shell of Cs isn't projected on, so the other atoms' shares take in part of that weight.", "These states are calculated without spin–orbit coupling, which would split Cs 5p.", "The remaining notes are on the crystal's structure and ground state.", "r²SCAN can choose the wrong magnetic order, or give one to a crystal that really has none."], "caution": "The crystal's structure or ground state is in some doubt; see the notes after the results.", "structure": {"cell": {"a": 5.736, "c": 15.646}, "sites": [["Cs", "4f", "1/3", "2/3", 0.0875], ["Co", "6h", 0.8336, 0.6672, 0.25], ["S", "4e", 0, 0, 0.1572], ["S", "4f", "1/3", "2/3", 0.6572]], "relaxed_in": "r²SCAN", "starting_structure": "a guess, made by putting other elements into another crystal's structure, and relaxing or resizing it with learned potentials"}, "values": {"filled_shells": {"Cs 5p": {"electrons_per_atom": 6.0, "centre_eV": -8.89, "lower_mark_eV": -9.1, "upper_mark_eV": -8.4}, "Co 3d": {"electrons_per_atom": 7.7, "centre_eV": -1.37, "lower_mark_eV": -4.1, "upper_mark_eV": -0.2}, "S 3p": {"electrons_per_atom": 4.7, "centre_eV": -3.62, "lower_mark_eV": -5.6, "upper_mark_eV": -1.3}}, "shares_within_0.3_eV_of_the_valence_band_top_percent": {"Co 3d": 88, "S 3p": 6, "the rest": 6}, "shares_within_0.3_eV_of_the_conduction_band_bottom_percent": {"Co 3d": 65, "S 3p": 28, "the rest": 7}, "shares_of_the_highest_filled_state_percent": {"Co 3d": 86, "S 3p": 13, "the rest": 2}, "shares_of_the_lowest_empty_state_percent": {"Co 3d": 46, "S 3p": 39, "the rest": 15}}, "ground_state": {"method": "r²SCAN", "program": "our DFT code", "energy_above_hull_meV_per_atom": 26, "magnetic_order": "antiferromagnetic", "kind_of_order_is_decided_in_this_method": false}, "notes_on_the_results": {"notes": ["The highest energy at which Cs 5p holds most of the states is −8.58 eV, and the next band begins 2.40 eV above that.", "The remaining notes are on the crystal's structure and ground state.", "The crystal lies 26 meV per atom above another structure of this formula, a measured one (COD 1539884) in space group Ibam.", "The magnetic order is undecided, since the lowest states are too close to rank with confidence.", "The gap depends on the order: in r²SCAN and on the same k-points, another state, with a net moment of 3.0 μB per formula unit, has a gap that is 0.06 eV narrower.", "Without a U, the gap in r²SCAN of a compound with moments on an open d shell can be several times too narrow."]}, "run_times": {"this_property": ["Our DFT code, r²SCAN single point with density of states (18 atoms, 75 k-points, 484-point k-mesh for the density of states, spin-polarised): 2.1 min on 16 vCPUs (Intel Xeon)."]}}